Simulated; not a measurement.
{"formula": "MnIrGe2", "space_group": "C2/m", "property": "relaxed structure and formation energy", "method": {"name": "r²SCAN", "program": "dft", "known_error": "On magnetic metals in our tests, it missed measured formation enthalpies by 0.08 eV per atom and volumes by 2% on average. Its competing phases and elements may have used any of our builds. Put on one zero, their energies agreed within 0.13 meV per atom in nine of ten, but about one magnetic run in fifty ended in another state."}, "notes": ["A learned potential took the relaxation's first steps, and DFT finished it. No distortion of lower symmetry was looked for, except any that an order of spins or orbitals brings, so the crystal may be unstable against one.", "The values with spin–orbit coupling rest on a further run, with no atom moved and the spins started along c. All the others leave it out.", "The hull is built from a list of measured and predicted phases of these elements, in the same method. Most of those were relaxed by a learned potential and then loosely by DFT, which in a few left the potential's cell as it was.", "In our tests the cohesive energies of 22 transition metals missed by 0.4 eV per atom on average, and a compound carries its elements' errors in proportion.", "The states at the Fermi level are averaged over about 0.1 eV.", "A label such as Mn1 counts that element's sites, in the structure's order.", "The formation energy is relative to antiferromagnetic δ-Mn (lower in r²SCAN than its usual form), fcc Ir and diamond Ge.", "Our list of phases has no other structure of this formula, so none was compared.", "r²SCAN can give a metal moments that are too large, or that the real one lacks, and can choose the wrong order."], "structure": {"cell": {"a": 12.227, "b": 4.016, "c": 5.138, "beta": 98.54}, "sites": [["Mn", "2a", 0, 0, 0], ["Mn", "2c", 0, 0, 0.5], ["Ir", "4i", 0.1899, 0, 0.3132], ["Ge", "4i", 0.1909, 0, 0.8124], ["Ge", "4i", 0.4404, 0, 0.7322]], "relaxed_in": "r²SCAN", "before_relaxation": {"source": "a calculated one from the Alexandria database", "space_group": "C2/m", "cell": {"a": 12.32, "b": 3.935, "c": 5.185, "beta": 97.38}, "sites": [["Mn", "2a", 0, 0, 0], ["Mn", "2c", 0, 0, 0.5], ["Ir", "4i", 0.1924, 0, 0.3122], ["Ge", "4i", 0.1832, 0, 0.8113], ["Ge", "4i", 0.441, 0, 0.7358]]}}, "values": {"formation_energy_eV_per_atom": -0.189, "energy_above_hull_meV_per_atom": 127, "cohesive_energy_eV_per_atom": 4.72, "band_gap_eV": 0.0, "states_at_fermi_level_per_eV_per_atom": 0.39, "unenhanced_sommerfeld_coefficient_mJ_per_K2_per_mol_of_atoms": 0.92, "density_g_per_cm3": 10.45, "volume_Å3_per_atom": 15.59, "magnetic_order": "antiferromagnetic", "kind_of_order_is_decided_in_this_method": true, "net_moment_μB_per_formula_unit": 0.0, "formation_energy_with_spin_orbit_eV_per_atom": -0.18, "band_gap_with_spin_orbit_eV": 0.0, "states_at_fermi_level_with_spin_orbit_per_eV_per_atom": 0.39, "dimensions_of_bonding": 3, "is_polar": false, "nearest_neighbours_Å": {"Mn–Ge": 2.48, "Ir–Ge": 2.55}, "neighbours": {"Mn1": "6 Ge (4 at 2.48 and 2 at 2.65 Å), 2 Mn at 2.57 Å and 2 Ir at 2.62 Å", "Mn2": "6 Ge (4 at 2.50 and 2 at 2.63 Å), 2 Mn at 2.57 Å and 2 Ir at 2.64 Å", "Ir": "6 Ge at 2.55 to 2.62 Å, 2 Mn at 2.62 and 2.64 Å and 2 Ir at 3.01 Å", "Ge1": "4 Ir (1 at 2.56, 1 at 2.57 and 2 at 2.62 Å), 2 Mn at 2.63 and 2.65 Å and 2 Ge at 3.00 Å", "Ge2": "4 Mn (2 at 2.48 and 2 at 2.50 Å), 2 Ir at 2.55 Å and 2 Ge at 2.92 and 2.97 Å"}, "lowest_mixture_of_other_formulas": [{"formula": "MnIrGe", "space_group": "Ima2", "share_of_atoms": 0.75, "formation_energy_eV_per_atom": -0.421, "structure_is_by_analogy": true}, {"formula": "Ge", "share_of_atoms": 0.25}], "energy_above_that_mixture_meV_per_atom": 127}, "run_times": {"relaxation_and_ground_state": ["The learned potential PET-OMat, first guess at the structure, which DFT may not use (8 atoms): 13 s on 4 vCPUs (AMD EPYC).", "r²SCAN single point, 6 runs (8 atoms): from 11 s (270 k-points, light settings) to 23 s (288 k-points, spin-polarised, light settings) on 4 vCPUs (AMD EPYC), summing to 1.9 min.", "r²SCAN single point, 13 runs (spin-polarised): from 9 s (8 atoms, 336 k-points, light settings) to 49 s (32 atoms, 84 k-points, light settings) on 16 vCPUs (AMD EPYC), summing to 5.0 min.", "r²SCAN relaxation, 5 runs (spin-polarised): from 29 s (8 atoms, 768 k-points, 6 steps) to 3.2 min (32 atoms, 80 k-points, 7 steps) on 16 vCPUs (AMD EPYC), summing to 5.4 min.", "r²SCAN single point with band energies (16 atoms, 384 k-points, bands at 474 k-points, spin-polarised): 90 s on 16 vCPUs (AMD EPYC).", "r²SCAN single point with density of states (16 atoms, 72 k-points, 576-point k-mesh for the density of states, spin-polarised): 31 s on 16 vCPUs (AMD EPYC).", "r²SCAN+SOC single point with density of states (16 atoms, 72 k-points, 576-point k-mesh for the density of states): 2.4 min on 16 vCPUs (AMD EPYC).", "Together these used 4.1 vCPU-hours."]}}